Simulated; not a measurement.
{"material": "amorphous As₄₀Sb₂₀Te₂₈Se₁₂", "family": "chalcogenide glasses", "design": {"Ge": 0, "As": 40, "Sb": 20, "Si": 0, "Ga": 0, "chalcogens": {"Te": 70, "Se": 30}}, "nominal_atomic_percent": {"As": 40, "Sb": 20, "Te": 28.0, "Se": 12.0}, "method": "One small cell of this glass, which a learned potential quenched from the melt. r²SCAN-D3 in the DFT code relaxed the atoms without spin, in a cell whose volume the potential had set, and HSE06 was run on the result. A gap lies between a cell's highest filled and lowest empty levels at Γ. The gap without tail states leaves about four orbitals per hundred atoms out of each band. The formation energy is from the elements' crystals, with no correction. The quench is many orders of magnitude faster than any real melt's, and the glass has no hydrogen or pores, so a deposited film may be denser or lighter. This composition may crystallise or unmix when it is really melted. In tests r²SCAN-D3 lowered the potential's resting cells by 20 to 75 meV/atom, so the potential's structures are approximate. No glass with Sb and without Ge was compared with measurements. In such selenides this potential has given Sb four Se at 2.72 Å, where measured Ge–Ga–Sb–Se glasses have three at 2.58 Å, so this network may be its artefact.", "check_against_measurements": "None of these values has been checked against measurements.", "atoms_in_the_cell": {"As": 32, "Sb": 16, "Se": 10, "Te": 22}, "shows_crystalline_order": false, "formation_energy_ev_per_atom": 0.039, "r2scan_gap_ev": 0.701, "r2scan_gap_without_tail_states_ev": 1.218, "hse06_gap_ev": 0.954, "hse06_gap_without_tail_states_ev": 1.55, "relaxation": {"converged": true, "steps": 29, "energy_change_ev": -2.328, "largest_force_left_ev_per_angstrom": 0.045}, "structure_from_the_learned_potential": {"cubic_cell_side_angstrom": 13.524, "positions_angstrom": {"As": [[6.714, 2.854, 10.278], [1.804, 2.621, 2.984], [7.336, 5.205, 9.697], [7.986, 4.371, 2.046], [8.25, 1.754, 8.695], [5.741, 5.341, 12.606], [12.048, 1.955, 10.398], [12.889, 1.176, 7.233], [10.46, 3.952, 2.143], [6.638, 1.952, 6.75], [7.739, 13.065, 9.74], [12.813, 1.018, 2.399], [5.292, 5.265, 8.313], [6.636, 4.425, 6.371], [0.003, 12.797, 3.993], [0.475, 0.8, 9.453], [8.722, 4.911, 7.63], [11.766, 7.219, 3.6], [10.438, 4.46, 4.576], [12.961, 2.946, 12.491], [5.26, 10.446, 2.147], [10.715, 10.571, 0.722], [0.421, 5.975, 3.803], [12.832, 9.469, 3.579], [4.077, 11.455, 4.05], [11.846, 7.003, 1.131], [0.487, 4.433, 1.861], [1.283, 0.727, 5.672], [8.146, 5.03, 13.178], [7.607, 10.736, 2.683], [0.235, 11.928, 10.067], [5.123, 0.278, 4.038]], "Sb": [[10.844, 0.273, 12.12], [0.262, 10.879, 7.55], [2.567, 3.158, 6.677], [5.611, 7.902, 7.73], [2.323, 5.6, 0.234], [1.368, 6.858, 6.979], [12.246, 6.143, 9.759], [2.477, 8.007, 11.137], [2.864, 1.09, 0.994], [2.641, 8.97, 4.767], [8.865, 11.315, 8.048], [5.345, 7.71, 2.354], [5.223, 12.487, 8.979], [10.108, 1.305, 2.518], [4.792, 11.365, 12.526], [7.56, 12.768, 4.44]], "Se": [[4.639, 4.655, 1.138], [2.299, 12.447, 6.861], [4.721, 7.494, 5.286], [4.522, 1.767, 7.856], [2.431, 10.301, 12.407], [10.798, 10.706, 3.15], [2.668, 7.994, 2.315], [5.382, 0.793, 1.746], [11.712, 4.941, 12.135], [5.751, 10.297, 10.375]], "Te": [[11.6, 12.52, 6.528], [12.335, 7.987, 7.064], [13.421, 9.147, 1.013], [8.293, 11.906, 0.442], [8.053, 6.62, 3.373], [3.807, 3.839, 4.241], [9.656, 8.177, 0.314], [2.77, 9.02, 8.429], [12.986, 4.222, 5.507], [3.997, 0.211, 11.251], [13.214, 8.406, 11.116], [5.856, 7.93, 13.014], [2.058, 3.273, 12.011], [9.901, 1.951, 5.233], [2.083, 12.054, 2.352], [11.222, 11.494, 10.563], [6.516, 10.973, 6.348], [13.131, 13.091, 0.205], [8.612, 7.481, 6.835], [8.046, 2.485, 12.517], [8.94, 8.744, 9.298], [1.34, 5.158, 9.368]]}}, "structure_relaxed_by_dft": {"cubic_cell_side_angstrom": 13.524, "positions_angstrom": {"As": [[6.95, 2.895, 10.737], [2.241, 2.552, 3.053], [7.543, 5.23, 10.011], [8.102, 4.828, 2.39], [8.31, 1.589, 9.138], [6.018, 5.36, 12.681], [12.667, 2.133, 10.302], [13.101, 1.272, 7.026], [10.487, 4.084, 2.506], [6.616, 1.87, 7.211], [7.751, 12.823, 10.034], [12.715, 1.31, 2.565], [5.279, 5.136, 8.488], [6.748, 4.31, 6.693], [13.502, 12.926, 3.998], [0.744, 0.687, 9.125], [8.871, 4.886, 8.012], [11.084, 7.077, 3.069], [10.63, 4.666, 4.92], [0.315, 2.64, 12.423], [5.115, 10.825, 1.784], [10.484, 10.897, 0.59], [0.517, 5.95, 3.493], [12.25, 9.251, 3.44], [3.869, 11.226, 3.863], [11.161, 7.182, 0.538], [1.034, 4.289, 1.819], [1.497, 0.624, 5.574], [8.382, 5.321, 13.454], [7.408, 11.017, 2.634], [0.323, 11.853, 9.733], [4.689, 0.075, 4.058]], "Sb": [[10.873, 0.715, 11.704], [13.47, 10.805, 7.272], [3.358, 3.896, 6.66], [5.478, 7.667, 7.462], [2.613, 5.694, 0.206], [0.871, 6.681, 7.13], [12.106, 5.744, 10.225], [2.223, 7.931, 11.05], [2.894, 1.121, 0.864], [2.412, 7.71, 4.559], [9.078, 11.161, 8.362], [5.365, 8.167, 1.872], [5.363, 12.522, 8.873], [10.006, 1.419, 2.994], [4.706, 11.003, 12.195], [7.258, 12.953, 4.533]], "Se": [[4.903, 4.951, 1.259], [2.188, 12.133, 6.652], [4.887, 6.977, 4.968], [4.3, 1.822, 7.948], [2.225, 10.195, 12.353], [10.611, 10.976, 3.024], [2.726, 8.105, 1.951], [5.291, 0.624, 1.772], [12.601, 4.688, 12.663], [5.211, 10.11, 9.772]], "Te": [[11.486, 12.774, 6.597], [11.819, 7.71, 7.203], [13.047, 8.946, 0.856], [8.207, 12.298, 0.489], [8.462, 7.247, 3.46], [4.442, 3.515, 4.116], [9.044, 8.672, 13.506], [2.562, 8.686, 8.178], [13.214, 4.109, 5.158], [4.191, 0.097, 11.347], [12.892, 8.354, 10.992], [5.532, 7.937, 12.525], [2.89, 3.318, 12.016], [9.755, 2.259, 5.657], [1.851, 11.979, 2.308], [11.368, 11.676, 10.613], [6.701, 10.896, 6.404], [12.471, 13.284, 0.398], [8.553, 7.421, 7.209], [8.348, 2.718, 13.053], [8.734, 8.623, 9.828], [1.131, 4.982, 9.349]]}}, "run_times": ["a learned potential's quench at 0.5 K/ps in LAMMPS, 4 melts to a run, 4 runs (400 atoms): 6,208 to 6,410 s each on 4 vCPUs (AMD EPYC).", "a learned potential's quench of 6 small cells in LAMMPS (80 atoms): 289 s on 4 vCPUs (AMD EPYC).", "r²SCAN-D3 relaxation, 6 runs (79 to 81 atoms): 177 to 539 s each on 16 vCPUs (AMD EPYC, Intel Xeon).", "r²SCAN-D3 single point, 6 runs (79 to 81 atoms): 7 to 23 s each on 16 vCPUs (AMD EPYC, Intel Xeon).", "HSE06 single point, 6 runs (79 to 81 atoms): 42 to 73 s each on 16 vCPUs (AMD EPYC, Intel Xeon)."]}